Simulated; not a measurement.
{"material": "amorphous Si₉₁P₉ oxide", "family": "silicate glasses and oxynitrides", "design": {"base": "Si", "second": "P", "second_percent": 9, "third": null, "third_percent": 0, "fourth": null, "fourth_percent": 0, "nitrogen": 0}, "nominal_atomic_percent": {"O": 67.16, "P": 2.96, "Si": 29.89}, "method": "One cell of this glass, which learned potentials quenched from the melt and DFT then relaxed. One cell's values scatter about the glass's. Springs kept the hot anions from pairing. So fast a quench leaves more disorder than a real glass has, and the composition may really crystallise or unmix. VASP then calculated the cells in r²SCAN+rVV10 at one k-point, without spin. A cell counts as relaxed if no force is over 0.15 eV/Å. A learned potential proposes how the ions follow a strain or a field, and directions in which it slides are pinned. That can leave one cell's modulus a fifth too high. The moduli are Voigt's averages, an upper bound. Neighbours are counted within 1.32 times the cation's usual distance to its three nearest anions, and their means are over the cations. The mean bond length averages each kind of bond's median. The formation energy is from the elements' crystals and molecules, whose runs had their own cutoff and k-meshes, with no correction. The electrons' responses are plain r²SCAN's. The spectrum is of independent electrons on a finer mesh, with the empty bands raised by HSE06's shift. Tauc's line is fitted where α is 30,000 to 200,000 per cm, and no gap is given where it ends well below the cells' lowest transitions. The index is at 633 nm, from ε∞ in a finite field, with that spectrum's dispersion.", "check_against_measurements": {"summary": "Against measurements on dense films and bulk glasses of oxides and oxynitrides, this method's mean error, and its root-mean-square error in a change, were: density 1% low and 5% (45 cases); Young's modulus 18% low and 21% (29 cases); index 1% high and 3% (34 cases); dielectric constant κ 3% low and 37% (76 cases); Tauc gap 13% low and 23% (31 cases, and 1 with no value). Over amorphous materials of all sorts, they were 1% high and 2% for 50 bond lengths, and 1% high and 13% for 53 coordination numbers. No formation energy or thermal conductivity was compared.", "properties": {"density": {"bar": "met", "least_change_taken_as_resolved": "12%"}, "Young's modulus": {"bar": "missed, with an error in a change of 21% (23% among films), against a bar of 11% and 64% for predicting no change", "least_change_taken_as_resolved": "26%"}, "refractive index": {"bar": "missed, with an error in a change of 4.1% among films, against a bar of 3.5% and 19% for predicting no change", "least_change_taken_as_resolved": "7%"}, "dielectric constant κ": {"bar": "missed, with an error in a change of 37% (45% among films), against a bar of 15% and 90% for predicting no change", "least_change_taken_as_resolved": "57%"}, "Tauc gap": {"bar": "missed, with an error in a change of 23%, against a bar of 9% and 39% for predicting no change", "least_change_taken_as_resolved": "26%"}, "mean bond length": {"bar": "missed, with an error in a change of 2.7% among films, against a bar of 2% and 22% for predicting no change", "least_change_taken_as_resolved": "4%"}, "mean coordination number": {"bar": "missed, with an error in a change of 13% (15% among films), against a bar of 10% and 69% for predicting no change", "least_change_taken_as_resolved": "17%"}}}, "atoms_in_the_cell": {"O": 65, "P": 2, "Si": 30}, "density_g_per_cm3": 2.29, "youngs_modulus_gpa": 59.693, "mean_coordination": 4.0, "mean_bond_length_angstrom": 1.62, "formation_energy_ev_per_atom": -2.886, "static_dielectric_constant": 3.796, "refractive_index": 1.473, "tauc_gap_ev": 7.705, "bulk_modulus_gpa": 31.731, "shear_modulus_gpa": 25.156, "electronic_dielectric_constant": 2.148, "hse06_gap_between_levels_at_gamma_ev": 6.524, "failures": [], "structure_from_the_learned_potential": {"cubic_cell_side_angstrom": 11.219, "positions_angstrom": {"O": [[11.097, 7.738, 7.533], [11.098, 5.003, 8.036], [9.376, 1.478, 4.992], [10.17, 5.012, 11.183], [8.133, 7.789, 8.097], [2.826, 1.507, 5.77], [6.134, 4.637, 8.999], [4.102, 10.08, 0.915], [10.329, 2.758, 1.294], [9.986, 11.026, 3.089], [0.305, 1.87, 3.453], [7.413, 3.139, 5.108], [9.771, 2.635, 10.03], [9.668, 3.696, 3.628], [1.04, 3.386, 10.784], [3.401, 5.152, 1.721], [2.766, 6.799, 5.868], [7.142, 1.9, 7.446], [2.553, 1.28, 0.508], [9.667, 9.304, 5.729], [7.346, 0.33, 9.594], [7.73, 10.4, 4.138], [8.868, 8.698, 2.58], [4.534, 6.107, 7.607], [5.966, 5.139, 0.532], [4.155, 5.979, 10.479], [1.645, 0.165, 7.629], [5.902, 9.084, 8.249], [9.522, 0.794, 8.25], [4.99, 7.4, 1.351], [0.403, 7.561, 5.079], [6.466, 7.045, 9.905], [0.842, 4.954, 5.611], [0.114, 8.63, 2.705], [3.97, 0.319, 3.926], [0.535, 1.015, 9.96], [2.285, 9.616, 4.028], [4.205, 11.026, 8.079], [7.845, 10.754, 1.302], [2.024, 6.349, 8.338], [7.719, 10.695, 6.875], [6.935, 5.832, 6.703], [1.944, 6.227, 3.53], [7.219, 8.352, 5.727], [3.912, 2.882, 3.916], [0.427, 0.29, 5.392], [9.602, 11.176, 10.74], [0.045, 6.956, 9.891], [9.27, 6.74, 5.999], [4.475, 9.71, 5.836], [3.423, 8.48, 7.826], [2.666, 8.175, 1.925], [9.704, 3.792, 6.245], [4.758, 9.134, 3.286], [5.32, 1.47, 5.551], [0.982, 4.111, 2.486], [1.555, 10.402, 1.489], [10.1, 7.576, 0.808], [0.712, 2.605, 6.86], [1.123, 6.19, 0.956], [5.395, 3.746, 6.677], [7.715, 9.191, 10.348], [2.584, 10.524, 10.072], [10.022, 6.473, 3.075], [2.84, 1.83, 9.247]], "P": [[3.982, 1.673, 4.717], [10.079, 7.745, 2.368]], "Si": [[2.813, 0.256, 8.757], [10.17, 1.084, 9.717], [4.201, 8.706, 1.823], [7.031, 8.328, 9.156], [1.609, 9.205, 2.587], [1.767, 1.975, 10.473], [3.183, 6.939, 7.418], [4.523, 5.903, 0.871], [9.019, 3.07, 4.977], [8.072, 9.738, 5.606], [7.903, 0.606, 8.046], [8.066, 10.684, 10.849], [1.864, 5.408, 2.164], [1.463, 6.342, 5.034], [10.626, 0.781, 4.229], [0.428, 6.499, 8.42], [1.352, 1.172, 6.398], [2.725, 10.865, 0.449], [7.843, 7.139, 6.626], [0.005, 4.079, 6.698], [10.927, 3.183, 2.732], [8.568, 10.304, 2.727], [5.744, 5.077, 7.481], [10.991, 6.388, 0.122], [10.629, 3.48, 11.105], [10.419, 7.888, 6.071], [3.869, 9.959, 4.356], [6.355, 2.553, 6.188], [4.559, 9.568, 7.472], [5.752, 5.643, 10.191]]}}, "structure_relaxed_by_dft": {"cubic_cell_side_angstrom": 11.213, "positions_angstrom": {"O": [[11.097, 7.734, 7.528], [11.082, 4.997, 8.042], [9.372, 1.475, 4.997], [10.154, 5.012, 11.195], [8.142, 7.779, 8.09], [2.825, 1.512, 5.761], [6.128, 4.616, 8.989], [4.096, 10.09, 0.929], [10.341, 2.74, 1.285], [9.976, 11.015, 3.095], [0.308, 1.859, 3.46], [7.4, 3.13, 5.094], [9.756, 2.638, 10.015], [9.664, 3.681, 3.619], [1.034, 3.408, 10.763], [3.403, 5.146, 1.715], [2.771, 6.807, 5.866], [7.134, 1.898, 7.431], [2.547, 1.305, 0.515], [9.657, 9.301, 5.713], [7.349, 0.33, 9.583], [7.711, 10.397, 4.134], [8.861, 8.696, 2.582], [4.541, 6.108, 7.603], [5.955, 5.127, 0.527], [4.151, 5.972, 10.457], [1.661, 0.168, 7.627], [5.906, 9.072, 8.245], [9.52, 0.796, 8.231], [4.976, 7.402, 1.334], [0.411, 7.571, 5.07], [6.472, 7.028, 9.893], [0.84, 4.964, 5.62], [0.103, 8.636, 2.703], [3.951, 0.309, 3.926], [0.54, 1.036, 9.94], [2.275, 9.598, 4.042], [4.219, 11.022, 8.089], [7.843, 10.749, 1.295], [2.025, 6.333, 8.329], [7.708, 10.685, 6.868], [6.938, 5.818, 6.705], [1.95, 6.219, 3.531], [7.212, 8.338, 5.722], [3.913, 2.865, 3.899], [0.429, 0.28, 5.398], [9.606, 11.167, 10.722], [0.056, 6.95, 9.894], [9.276, 6.735, 5.991], [4.474, 9.709, 5.843], [3.42, 8.477, 7.834], [2.652, 8.18, 1.926], [9.694, 3.793, 6.234], [4.749, 9.117, 3.293], [5.307, 1.46, 5.539], [0.987, 4.098, 2.489], [1.549, 10.415, 1.503], [10.095, 7.575, 0.819], [0.712, 2.607, 6.857], [1.119, 6.184, 0.97], [5.376, 3.738, 6.664], [7.719, 9.183, 10.338], [2.583, 10.536, 10.079], [10.018, 6.48, 3.089], [2.85, 1.845, 9.242]], "P": [[3.974, 1.662, 4.706], [10.069, 7.747, 2.375]], "Si": [[2.823, 0.268, 8.759], [10.167, 1.088, 9.699], [4.191, 8.705, 1.823], [7.036, 8.315, 9.15], [1.596, 9.21, 2.595], [1.77, 1.995, 10.462], [3.186, 6.937, 7.418], [4.52, 5.9, 0.86], [9.008, 3.066, 4.969], [8.059, 9.73, 5.599], [7.901, 0.607, 8.032], [8.068, 10.678, 10.838], [1.868, 5.395, 2.168], [1.467, 6.347, 5.033], [10.62, 0.77, 4.237], [0.428, 6.492, 8.419], [1.354, 1.174, 6.397], [2.72, 10.882, 0.464], [7.846, 7.125, 6.619], [11.213, 4.079, 6.698], [10.926, 3.167, 2.728], [8.553, 10.301, 2.725], [5.738, 5.065, 7.471], [10.984, 6.387, 0.13], [10.616, 3.48, 11.093], [10.419, 7.89, 6.064], [3.86, 9.943, 4.365], [6.341, 2.546, 6.174], [4.561, 9.562, 7.478], [5.753, 5.627, 10.178]]}}, "run_times": ["melt and quench on the learned potential PET-MAD-S 1.6 (with VASP's single points, to correct its pressure), 6 runs (97 to 101 atoms): 4,588 to 13,615 s each on 4 vCPUs (AMD EPYC, Intel Xeon).", "r²SCAN+rVV10 relaxation in VASP, 6 runs (97 to 101 atoms): 236 to 469 s each on 16 vCPUs (AMD EPYC, Intel Xeon).", "r²SCAN response to a field in VASP, 4 runs (97 to 101 atoms): 1,219 to 1,829 s each on 16 vCPUs (AMD EPYC).", "r²SCAN+rVV10 force constants in VASP, 4 runs (97 to 101 atoms): 578 to 838 s each on 16 vCPUs (AMD EPYC).", "r²SCAN+rVV10 elastic constants in VASP, 6 runs (97 to 101 atoms): 649 to 1,323 s each on 16 vCPUs (AMD EPYC, Intel Xeon).", "HSE06 levels in VASP, 4 runs (97 to 101 atoms): 145 to 168 s each on 16 vCPUs (AMD EPYC).", "r²SCAN optical spectrum in VASP, 4 runs (97 to 101 atoms): 419 to 780 s each on 16 vCPUs (AMD EPYC, Intel Xeon).", "r²SCAN response to a field in VASP (again, by damped steps, as the Born charges had missed their sum rule), 2 runs (97 to 101 atoms): 2,145 to 2,350 s each on 16 vCPUs (AMD EPYC)."]}